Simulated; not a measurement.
{"property": "formation energy and charge levels of a defect in a 2D semiconductor or insulator", "host": "monolayer WSe₂ (2H)", "formula": "WSe2", "defect": "Be on a site of Se", "symbol": "Be_Se", "series": ["Atoms on a site of Se, in monolayer WSe₂, with what is put in changing", "Monolayers with Be on the site of an anion, with the host changing"], "method": "Plane-wave PAW DFT in our DFT code, on a free-standing monolayer that repeats only in its plane, with no symmetry and no vibrations. r²SCAN+rVV10 made 72 rough relaxations in a cell of 48 sites at one k-point, from different sites, remade bonds, random moves and net spins, and from the lowest neutral shapes among 120 relaxations in a learned potential. The search had no starts from the learned potential PET-MAD. In 3,051 other cases its starts gave a neutral form over 0.1 eV (4% of a typical gap) below the other first starts' in 1.0%, and such a form of another defect in 2.4%. That test covered only neutral states. r²SCAN+rVV10 relaxed the lowest few at each charge in the main cell of 108 sites at Γ, and HSE06, which has no dispersion here, relaxed the lowest few of those, and each charge's shape at the next. r²SCAN+rVV10 also tried HSE06's lowest. rev-vdW-DF2 relaxed only r²SCAN+rVV10's lowest, or failing that HSE06's. Each of these three functionals has its own lattice, which is held. Forces were brought under 0.025 eV/Å. The charges from −2 to +2 were tried. The screened hybrid is a single point on HSE06's structure. It is r²SCAN with a share of exact exchange that follows the sheet's calculated screening, from 6% at short range to 100% at long range. Spin–orbit coupling is only in the values that name it, which are single points with any moment along the normal. Each listed charge's lowest state in the main cell was tested by our DFT code's search for lower electronic states. A charged cell is corrected to a lone defect by our own form of the dielectric-slab correction (after Komsa and others, Phys. Rev. X 4, 031044), with r²SCAN+rVV10's static polarisabilities and the far atoms' potentials.", "lab_check_and_known_error": "This kind missed its lab check for levels, sites and ionisation energies, and passed it for the type of doping. The levels were measured by tunnelling in Mo and W dichalcogenides on substrates, while these sheets are free, and are themselves uncertain by 0.1 to 0.35 eV. With spin–orbit shifts added, HSE06's one-electron levels missed 21 measured depths by 0.30 eV on average (14% of the gap, against a mark of 10%), mostly by being shallower, and ordered 87% of clearly different pairs rightly. Its charge transition levels missed 12 by 0.29 eV (15%), the screened hybrid's by 0.27 (14%), and both ordered only 55% rightly. HSE06 had the measured type of doping in 24 of 26 cases, and the site, shape or spin in 10 of 14, some of them measured on thicker crystals, and two hosts' ionisation energies missed by 3% on average. Before doubtful measurements were set aside those were 25 of 29, 10 of 15 and, for three hosts, 6%. No formation energy was checked against a measurement. In r²SCAN+rVV10, and mostly in Mo and W dichalcogenides, a cell about twice as large moved formation energies and levels by 0.02 eV on average (under 1% of the mean energy or gap), though a shallow carrier's can move by 0.2. In that functional VASP repeated 49 formation energies to 0.02 eV on average (0.7% of their mean size), and 99 levels to under 0.01 eV (0.3% of the gap). In 59 cases from across this kind, a search with three times the starts found an HSE06 state that was over 0.1 eV lower (4% of a typical gap) at 10 of 195 charges, by up to 0.85 eV, though at none in a Mo or W dichalcogenide.", "definitions": "A defect counts as named while its guests stay near their sites and no other atom leaves its own by most of a bond. Other defects of the same atoms, such as swaps, weren't searched in full. Charge transition levels are thermodynamic, between the lowest shapes and spins found at each charge, and include the weakly screened energy of charging a sheet in vacuum. Of the band gaps, only the screened hybrid's and G₀W₀'s have that energy too, so a level just beyond another method's edge (a negative depth) can be inside a free sheet's gap. The screened hybrid's depths can be a few tenths of an eV too large, as its gap is mostly wider than G₀W₀'s and lacks spin–orbit coupling. A substrate or a dielectric would narrow the gap, and make donors and acceptors shallower. A carrier spreads over the cell if its mean weight on the outer half of the atoms is over 60% of that on all. A charge that is only such a carrier isn't counted, and a method that doesn't hold a charge has no value for its levels. A defect that is positive at mid-gap acts as a donor, and one that is negative as an acceptor, while a neutral one may still be a deep trap. There two charges are given where a level lies within 0.1 eV, and a neutral defect's spread carrier counts as given up. The screening length is 2π times the in-plane polarisability. One-electron levels are Kohn–Sham eigenvalues above that method's valence band, aligned by the far atoms with no charge correction. They're among the ten bands on either side of the last filled one, less those that spread over the cell. Without spin or spin–orbit coupling each holds two electrons. HSE06's solid reservoirs have r²SCAN+rVV10's cells, which are scaled to its own minimum unless they hold layers, chains or molecules. In a limit that is rich in one of the host's elements, the monolayer sets the other's, and no further compound is considered. A method in which the monolayer is unstable against its elements has no such limits. Heights count from the bent sheet, and nearest atoms are in Å from the defect's middle, with z along the normal. Moments are Hirshfeld's. A small v is a vacancy.", "notes": ["Be_Se(0) has another spin within 0.05 eV in HSE06, so its spin is undecided.", "In the screened hybrid the charge -2 is stable over less than 0.15 eV, which is within the method's error."], "host_values": {"lattice_constants_Å": {"HSE06": [3.287], "r²SCAN+rVV10": [3.299], "rev-vdW-DF2": [3.304]}, "bonds_in_HSE06_Å": {"W–Se": [2.52]}, "band_gap_eV": {"HSE06": 2.08, "screened hybrid": 2.58, "r²SCAN+rVV10": 1.7, "rev-vdW-DF2": 1.6, "r²SCAN+rVV10 with spin–orbit coupling": 1.41, "G₀W₀ from r²SCAN, on HSE06's structure": 2.35}, "valence_band_from_the_vacuum_eV": {"HSE06": -5.47, "screened hybrid": -5.77, "r²SCAN+rVV10": -5.34, "rev-vdW-DF2": -5.31, "r²SCAN+rVV10 with spin–orbit coupling": -5.09}, "static_screening_length_in_r²SCAN+rVV10_Å": 44.1, "formation_energy_eV_per_formula_unit": {"HSE06": -1.94, "r²SCAN+rVV10": -1.62, "rev-vdW-DF2": -1.48}}, "formation_energy_when_neutral_eV": {"from hcp Be and solid Se (P3_121)": {"HSE06": 4.04, "r²SCAN+rVV10": 4.04, "rev-vdW-DF2": 3.87}, "on the two limits": "They are lower bounds, since a guest's own compounds with the host's elements may form first, which can raise them by several eV.", "W-rich, with Be from hcp Be": {"HSE06": 3.07, "r²SCAN+rVV10": 3.23, "rev-vdW-DF2": 3.13}, "Se-rich, with Be from hcp Be": {"HSE06": 4.04, "r²SCAN+rVV10": 4.04, "rev-vdW-DF2": 3.87}}, "charge_with_the_Fermi_level_at_mid_gap": {"HSE06": "0 or -1", "screened hybrid": "0 or -1", "r²SCAN+rVV10": "0 or -1", "rev-vdW-DF2": "0 or -1"}, "charges_stable_within_the_gap": {"HSE06": [1, 0, -1], "screened hybrid": [1, 0, -1, -2]}, "charge_transition_levels": [{"transition": "(+2/+1)", "from_the_vacuum_eV": {"HSE06": -5.9, "screened hybrid": -5.93, "r²SCAN+rVV10": -5.92, "rev-vdW-DF2": -5.89, "r²SCAN+rVV10 with spin–orbit coupling": -5.88}, "above_the_valence_band_eV": {"HSE06": -0.43, "screened hybrid": -0.17, "r²SCAN+rVV10": -0.58, "rev-vdW-DF2": -0.57, "r²SCAN+rVV10 with spin–orbit coupling": -0.79}, "below_the_conduction_band_eV": {"HSE06": 2.5, "screened hybrid": 2.74, "r²SCAN+rVV10": 2.28, "rev-vdW-DF2": 2.17, "r²SCAN+rVV10 with spin–orbit coupling": 2.21}}, {"transition": "(+1/0)", "from_the_vacuum_eV": {"HSE06": -5.17, "screened hybrid": -5.19, "r²SCAN+rVV10": -5.2, "rev-vdW-DF2": -5.22, "r²SCAN+rVV10 with spin–orbit coupling": -5.18}, "above_the_valence_band_eV": {"HSE06": 0.3, "screened hybrid": 0.58, "r²SCAN+rVV10": 0.14, "rev-vdW-DF2": 0.09, "r²SCAN+rVV10 with spin–orbit coupling": -0.09}, "below_the_conduction_band_eV": {"HSE06": 1.78, "screened hybrid": 2.0, "r²SCAN+rVV10": 1.56, "rev-vdW-DF2": 1.5, "r²SCAN+rVV10 with spin–orbit coupling": 1.51}}, {"transition": "(0/-1)", "from_the_vacuum_eV": {"HSE06": -4.38, "screened hybrid": -4.39, "r²SCAN+rVV10": -4.4, "rev-vdW-DF2": -4.46, "r²SCAN+rVV10 with spin–orbit coupling": -4.38}, "above_the_valence_band_eV": {"HSE06": 1.09, "screened hybrid": 1.38, "r²SCAN+rVV10": 0.94, "rev-vdW-DF2": 0.85, "r²SCAN+rVV10 with spin–orbit coupling": 0.71}, "below_the_conduction_band_eV": {"HSE06": 0.98, "screened hybrid": 1.2, "r²SCAN+rVV10": 0.76, "rev-vdW-DF2": 0.75, "r²SCAN+rVV10 with spin–orbit coupling": 0.7}}, {"transition": "(-1/-2)", "from_the_vacuum_eV": {"HSE06": -3.33, "screened hybrid": -3.33, "r²SCAN+rVV10": -3.35, "rev-vdW-DF2": -3.41, "r²SCAN+rVV10 with spin–orbit coupling": -3.33}, "above_the_valence_band_eV": {"HSE06": 2.14, "screened hybrid": 2.44, "r²SCAN+rVV10": 2.0, "rev-vdW-DF2": 1.9, "r²SCAN+rVV10 with spin–orbit coupling": 1.75}, "below_the_conduction_band_eV": {"HSE06": -0.06, "screened hybrid": 0.14, "r²SCAN+rVV10": -0.3, "rev-vdW-DF2": -0.3, "r²SCAN+rVV10 with spin–orbit coupling": -0.34}}], "agreement_of_the_methods": "HSE06, r²SCAN+rVV10 and rev-vdW-DF2 agree on the sign of the formation energy from the elements, and span 0.17 eV, or 4% of the largest. HSE06, screened hybrid, r²SCAN+rVV10 and rev-vdW-DF2 agree on its charge at mid-gap, though a level lies close to there. From the vacuum, the 4 functionals' (+2/+1) levels span 0.04 eV, or 2% of HSE06's gap. From the vacuum, the 4 functionals' (+1/0) levels span 0.05 eV, or 2% of HSE06's gap. From the vacuum, the 4 functionals' (0/-1) levels span 0.08 eV, or 4% of HSE06's gap. From the vacuum, the 4 functionals' (-1/-2) levels span 0.08 eV, or 4% of HSE06's gap.", "states": [{"charge": 2, "method": "HSE06", "net_spin_μB": 0, "structure": "One Be lies 1.59 Å from the sheet's middle plane, in a hollow, with 2 Se at 2.14 Å and 3 W at 2.37 (×2) and 2.74 Å. A site of Se is empty, and around it W–W is 3.17 (×2) and 3.19 Å, against 3.29 Å in the perfect sheet.", "Bader_charges_e": ["Be +1.27"], "one_electron_levels_in_the_gap_eV": {"HSE06": ["0.98: empty, 66% on W, 28% on Se, 6% on Be", "1.10: empty, 66% on W, 31% on Se", "1.71: empty, 52% on W, 33% on Se, 16% on Be"], "r²SCAN+rVV10 with spin–orbit coupling": ["0.36 (×2): empty", "0.54 (×2): empty", "1.08 (×2): empty"]}, "charge_correction_eV": 2.97, "nearest_atoms": ["Be 0.65 -0.38 1.57", "Se 0.96 -2.48 1.75", "Se 2.63 0.41 1.75", "W 0.94 1.30 -0.09", "W -0.66 -1.46 -0.09", "W -2.24 1.29 -0.09", "W 2.62 -1.51 0.03", "Se -2.25 3.15 1.61", "Se -3.85 0.38 1.61", "Se 0.95 3.17 1.61", "Se -2.27 -2.41 1.61", "Se -0.64 0.37 -1.79", "Se 0.99 -2.47 -1.67", "Se 2.64 0.37 -1.67"]}, {"charge": 1, "method": "HSE06", "net_spin_μB": 1, "structure": "One Be lies 0.15 Å inwards and 1.28 Å sideways from a site of Se, with 2 Se at 2.23 Å and 3 W at 2.35 (×2) and 2.88 Å. From it, that site's other neighbours are 1 W at 3.39 Å.", "largest_moments_μB": ["W 0.41", "W 0.41"], "Bader_charges_e": ["Be +1.30"], "one_electron_levels_in_the_gap_eV": {"HSE06": ["0.19: up, filled, 64% on W, 30% on Se, 7% on Be", "1.43: up, empty, 66% on W, 30% on Se", "1.87: up, empty, 57% on W, 30% on Se, 14% on Be", "1.29: down, empty, 63% on W, 28% on Se, 9% on Be", "1.47: down, empty, 65% on W, 30% on Se, 5% on Be", "1.88: down, empty, 57% on W, 29% on Se, 14% on Be"], "r²SCAN+rVV10 with spin–orbit coupling": ["0.05: filled", "0.65: empty", "0.81: empty", "0.88: empty", "1.22 (×2): empty"]}, "charge_correction_eV": 0.75, "nearest_atoms": ["Be 0.55 -0.32 1.46", "Se 1.02 -2.49 1.70", "Se 2.66 0.36 1.70", "W -0.60 -1.59 -0.15", "W 1.07 1.32 -0.15", "W -2.07 1.20 -0.06", "W 2.70 -1.56 -0.01", "Se -2.12 3.08 1.62", "Se -3.73 0.29 1.62", "Se 1.08 3.14 1.59", "Se -2.18 -2.50 1.59", "Se -0.53 0.30 -1.81"]}, {"charge": 0, "method": "HSE06", "net_spin_μB": 2, "structure": "One Be lies 0.24 Å inwards from a site of Se, with 3 W at 2.38 Å.", "largest_moments_μB": ["W 0.42", "W 0.42", "W 0.42", "Be 0.26"], "Bader_charges_e": ["Be +1.25"], "one_electron_levels_in_the_gap_eV": {"HSE06": ["1.08 (×2): down, empty, 55% on W, 26% on Se, 19% on Be"], "r²SCAN+rVV10 with spin–orbit coupling": ["0.51 (×2): empty"]}, "nearest_atoms": ["Be 0.00 0.00 1.36", "W 0.00 -1.88 -0.11", "W 1.63 0.94 -0.11", "W -1.63 0.94 -0.10", "Se 0.00 0.00 -1.78", "Se 3.22 0.00 1.61", "Se -1.61 2.79 1.61", "Se 1.61 -2.79 1.61", "Se 1.61 2.79 1.61", "Se -3.23 0.00 1.61", "Se -1.62 -2.79 1.61"], "next_states_found": [{"higher_by_eV": {"HSE06": 0.02}, "net_spin_μB": 0, "structure": "One Be lies 0.30 Å inwards and 0.49 Å sideways from a site of Se, with 3 W at 2.29 (×2) and 2.62 Å."}, {"higher_by_eV": {"HSE06": 0.12}, "net_spin_μB": 0, "structure": "One Be lies 0.24 Å inwards from a site of Se, with 3 W at 2.37 (×2) and 2.39 Å. Its moments are opposed (a broken-symmetry state), so this isn't a true gap between multiplets."}]}, {"charge": -1, "method": "HSE06", "net_spin_μB": 1, "structure": "One Be lies 0.35 Å inwards and 0.11 Å sideways from a site of Se, with 3 W at 2.29 and 2.37 (×2) Å.", "largest_moments_μB": ["W 0.39", "W 0.33", "Be 0.12", "W -0.07"], "Bader_charges_e": ["Be +1.31"], "one_electron_levels_in_the_gap_eV": {"HSE06": ["0.32: up, filled, 58% on W, 27% on Se, 15% on Be", "0.35: up, filled, 59% on W, 29% on Se, 12% on Be", "0.44: down, filled, 57% on W, 26% on Se, 17% on Be", "1.45: down, empty, 56% on W, 26% on Se, 18% on Be"], "r²SCAN+rVV10 with spin–orbit coupling": ["0.15: filled", "0.25: filled", "0.29: filled", "0.86: empty"]}, "charge_correction_eV": 0.73, "nearest_atoms": ["Be 0.00 0.00 1.24", "W 0.02 -1.84 -0.12", "W -1.58 1.11 -0.10", "W 1.61 1.10 -0.10", "Se 0.01 0.10 -1.76", "Se -1.59 -2.70 1.61", "Se 1.63 -2.71 1.61", "Se 3.20 0.11 1.60", "Se -3.17 0.11 1.60", "Se 1.61 2.92 1.61", "Se -1.58 2.93 1.62"]}, {"charge": -2, "method": "HSE06", "net_spin_μB": 0, "structure": "One Be lies 0.44 Å inwards from a site of Se, with 3 W at 2.31 Å.", "Bader_charges_e": ["Be +1.36"], "one_electron_levels_in_the_gap_eV": {"HSE06": ["0.76 (×2): filled, 57% on W, 26% on Se, 17% on Be"], "r²SCAN+rVV10 with spin–orbit coupling": ["0.58 (×2): filled", "0.62 (×2): filled"]}, "charge_correction_eV": 2.98, "nearest_atoms": ["Be 0.00 0.00 1.15", "W 0.00 -1.92 -0.12", "W 1.66 0.96 -0.12", "W -1.67 0.96 -0.12", "Se 0.00 0.00 -1.75", "Se -3.22 0.00 1.60", "Se -1.61 2.79 1.60", "Se 1.61 -2.78 1.60", "Se 1.60 2.79 1.60", "Se 3.21 0.00 1.60", "Se -1.61 -2.78 1.60"]}], "lowest_neutral_shapes_of_the_search": [{"method": "r²SCAN+rVV10, roughly, in the small cell", "above_the_lowest_eV": 0.0, "net_spin_μB": 2, "structure": "One Be lies 0.25 Å inwards from a site of Se, with 3 W at 2.38 (×2) and 2.39 Å."}, {"method": "r²SCAN+rVV10, roughly, in the small cell", "above_the_lowest_eV": 0.01, "net_spin_μB": 0, "structure": "One Be lies 0.29 Å inwards and 0.47 Å sideways from a site of Se, with 3 W at 2.29 (×2) and 2.61 Å."}], "run_times": ["r²SCAN+rVV10 single point in our DFT code (48 atoms): 18 s on 4 vCPUs (AMD EPYC).", "r²SCAN+rVV10 rough relaxations of the search, up to eight in turn, in our DFT code, 18 runs (48 atoms): 61 to 1,440 s each on 4 vCPUs (AMD EPYC 9755).", "relaxations with a learned potential, and not DFT (48 atoms): 2 s on one shared H100.", "r²SCAN+rVV10 single point in our DFT code, 7 runs (108 atoms): 36 to 254 s each on 16 vCPUs (AMD EPYC, AMD EPYC 9755).", "r²SCAN+rVV10 relaxation in our DFT code, 8 runs (108 atoms): 109 to 465 s each on 16 vCPUs (AMD EPYC 9755, Intel Xeon 6975P-C).", "HSE06 single point in our DFT code (108 atoms): 14 s on one H200.", "HSE06 relaxation in our DFT code, 11 runs (108 atoms): 16 to 26 s each on one H100.", "HSE06 search for a lower electronic state in our DFT code, 6 runs (108 atoms): 43 to 68 s each on one H100.", "r²SCAN+rVV10 search for a lower electronic state in our DFT code, 6 runs (108 atoms): 373 to 936 s each on 16 vCPUs (AMD EPYC 9755, Intel Xeon 6975P-C).", "screened hybrid single point in our DFT code (108 atoms): 24 s on one H100.", "screened hybrid single point with a search for a lower electronic state in our DFT code, 5 runs (108 atoms): 46 to 122 s each on one H100.", "rev-vdW-DF2 single point in our DFT code (108 atoms): 27 s on 16 vCPUs (AMD EPYC).", "rev-vdW-DF2 relaxation with a search for a lower electronic state in our DFT code, 5 runs (108 atoms): 110 to 348 s each on 16 vCPUs (AMD EPYC 9755, Intel Xeon 6975P-C).", "r²SCAN+rVV10 spin–orbit single point in our DFT code (108 atoms): 14 s on one H100.", "r²SCAN+rVV10 spin–orbit single point with a search for a lower electronic state in our DFT code, 5 runs (108 atoms): 21 to 51 s each on one H100."]}